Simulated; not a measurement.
{"formula": "Pd(NO3)2", "space_group": "P2_1/c", "property": "point defect", "of": {"defect": "F on O's site", "site": ["O", "4e", 0.031, 0.1935, 0.2099]}, "method": {"name": "HSE06 supercell at one k-point, with the atoms held where r²SCAN+rVV10 left them after a search in PBEsol, and corrected for its size", "program": "VASP 6.6.1, with our DFT code for the band gap and the permittivities, and pydefect 0.10.1 for the correction", "known_error": "Twenty donors' levels were 0.13 eV from measured ones on average, but the eight deeper than 0.1 eV were 0.3 off and the worst 1.2."}, "notes": ["Charges from +1 to −1 were calculated, in a supercell of 72 atoms whose images lie 10.1 Å apart. There, at one mean-value k-point, away from Γ, VASP relaxed 13 defect structures with PBEsol, and then, with r²SCAN+rVV10, the best at each charge that the defect held. A relaxation stops, often at its first step in the second functional, once it is predicted to gain under 4 meV more in the first or 8 meV in the second, and that gain is counted. One that runs out of steps may have up to 50 meV left. The size correction (after Kumagai and Oba) uses a static permittivity of 3.7 to 6.5 by axis. Of three sites it is on the one that is lowest at a charge of +1, by 0.12 and 0.16 eV in PBEsol. Its other charges were started only there, and on another site its levels may differ.", "Only the nearest neighbours are listed, so longer bonds may be left out.", "In such a compound of Pd, HSE06's gap may be too wide as well as too narrow, and the levels' depths err with it.", "The remaining notes are on the crystal's structure and ground state.", "In our tests on compounds of Rh, Ir, Pd, Pt or Au with oxygen or a halogen, the gap in r²SCAN+rVV10 was typically 30 to 50% narrower than HSE06's, which may itself be too wide."], "caution": "Some of these results are doubtful; see the notes after them.", "values": {"host_band_gap_eV": 3.54, "stable_charges": [0, -1], "transition_levels": [{"charges": "0/-1", "above_valence_band_eV": 1.94, "below_conduction_band_eV": 1.6}]}, "structure": {"cell": {"a": 4.61, "b": 5.93, "c": 8.138, "beta": 108.53}, "sites": [["Pd", "2a", 0, 0, 0], ["N", "4e", 0.2939, 0.1848, 0.328], ["O", "4e", 0.031, 0.1935, 0.2099], ["O", "4e", 0.3315, 0.1919, 0.9614], ["O", "4e", 0.5015, 0.0684, 0.3171]], "relaxed_in": "r²SCAN+rVV10", "starting_structure": "a calculated one from the Materials Project"}, "ground_state": {"method": "r²SCAN+rVV10", "program": "our DFT code", "energy_above_hull_meV_per_atom": 0, "magnetic_order": "none"}, "notes_on_the_results": {"notes": ["VASP then ran HSE06 on three of the defect's structures and on the perfect cell, with the atoms held. Those are the states that were stable in r²SCAN or might become so, and the hybrid hasn't tested any other charge. The valence-band top is the perfect cell's highest level, moved by r²SCAN's step from its k-point to the true top, and the gap of 3.5 eV is HSE06's by our DFT code.", "As the Fermi level rises through the gap, the defect's charge goes from 0 to −1. (0/−1) lies 1.94 eV above the valence-band top and 1.60 eV below the conduction-band bottom. No positive state was found to be stable in the gap (though the crossing (+1/0) lies only 0.36 eV inside the valence band).", "Counting from the valence-band top, the study from r²SCAN+rVV10's energies, in the same gap, has (0/−1) at 2.01 eV.", "At a charge of 0, with one unpaired electron and 81% of the atoms' spin on one N and two O, it has 1 Pd at 1.93 Å and 1 N at 2.13 Å, where O had 1 N at 1.29 Å and 1 Pd at 2.02 Å, and lies 0.4 Å off the site. At a charge of −1, it has 1 Pd at 1.92 Å, where O had 1 N at 1.29 Å and 1 Pd at 2.02 Å (of which 1 N is now 2.42 Å away), and lies 0.6 Å off the site.", "At a charge of +1, HSE06 leaves a force of 2.4 eV/Å, net of any in the perfect cell, on an atom of a localised state that misses being stable by 0.36 eV, so that state might gain up to some tenths of an eV by relaxing."]}, "run_times": {"this_property": ["Our DFT code, r²SCAN single point (18 atoms, 54 k-points): 7 s on 4 vCPUs (AMD EPYC).", "Our DFT code, r²SCAN single point (18 atoms, 200 k-points): 8 s on 16 vCPUs (AMD EPYC).", "Our DFT code, r²SCAN single point with band energies (18 atoms, 54 k-points, bands at 101 k-points): 7 s on 16 vCPUs (AMD EPYC).", "Our DFT code, r²SCAN single point with band energies, 2 runs (18 atoms): 6 s (54 k-points, bands at 11 k-points) and 11 s (96 k-points, bands at 4 k-points) on 4 vCPUs (AMD EPYC).", "Our DFT code, HSE06 single point with band energies (18 atoms, 54 k-points, bands at 1 k-point): 55 s on 16 vCPUs (AMD EPYC).", "Our DFT code, r²SCAN DFPT Γ-point phonons, permittivity and Born charges with their ground state (18 atoms, 72 k-points, further k-points of its own for the field's response): 49 s on 16 vCPUs (AMD EPYC).", "pydefect, finite-size charge corrections, 13 runs: 2 to 3 s each on 4 vCPUs (AMD EPYC), summing to 36 s.", "Its runs, timed or not, include those on the perfect crystal, and the semilocal search for the defect's structures."]}}